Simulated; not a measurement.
{"formula": "SrMg2Sb2", "space_group": "P-3m1", "property": "point defect", "of": {"defect": "Sr vacancy"}, "method": {"name": "r²SCAN+rVV10 supercell at one k-point, searched from several starting structures in PBEsol, corrected for its size, and set against HSE06's band edges", "program": "VASP 6.6.1, with our DFT code for the band edges and the permittivity, and pydefect 0.10.1 for the correction"}, "notes": ["Charges from +2 to −2 were calculated, in a supercell of 50 atoms whose images lie 11.3 Å apart. There, at one mean-value k-point, away from Γ, VASP relaxed eleven defect structures with PBEsol, and then, with r²SCAN+rVV10, the best at each charge that the defect held. A relaxation stops, often at its first step in the second functional, once it is predicted to gain under 4 meV more in the first or 8 meV in the second, and that gain is counted. One that runs out of steps may have up to 50 meV left. The size correction (after Kumagai and Oba) uses a static permittivity of 13.2 to 14.6 by axis.", "At a charge of 0 or above, the vacancy's holes can bond the anions around it in many ways. So further starting structures brought those anions together, or moved one towards the empty site. The most promising new structures, if any, were also relaxed in r²SCAN+rVV10, and count where it finds them clearly lower. A still lower one isn't ruled out.", "Only the nearest neighbours are listed, so longer bonds may be left out.", "The remaining notes are on the crystal's structure and ground state.", "The gap in r²SCAN+rVV10 is typically 20 to 30% too narrow, by our tests.", "With spin–orbit coupling a gap in r²SCAN+rVV10 is usually too narrow, so it needn't be nearer the real one than the gap without."], "caution": "Some of these results are doubtful; see the notes after them.", "structure": {"cell": {"a": 4.708, "c": 7.821}, "sites": [["Sr", "1a", 0, 0, 0], ["Mg", "2d", "1/3", "2/3", 0.3723], ["Sb", "2d", "1/3", "2/3", 0.7429]], "relaxed_in": "r²SCAN+rVV10", "starting_structure": "a measured one from the Crystallography Open Database"}, "values": {"host_band_gap_eV": 1.5, "stable_charges": [0, -1, -2], "transition_levels": [{"charges": "0/-1", "above_valence_band_eV": 0.04, "below_conduction_band_eV": 1.47, "kind": "shallow acceptor"}, {"charges": "-1/-2", "above_valence_band_eV": 0.14, "below_conduction_band_eV": 1.36, "kind": "shallow acceptor"}], "formation_energy_with_fermi_level_at_valence_band_top_eV": {"+2": 2.93, "0": 2.21, "-1": 2.24, "-2": 2.38}, "formation_energy_with_fermi_level_in_mid_gap_eV": 0.88, "growth_for_these_energies": {"favours_the_defect": "most", "chemical_potentials_from_elements_at_0_K_eV": {"Sr": -3.02}, "in_equilibrium_with": ["elemental Sb", "solid Mg₃Sb₂ from the Materials Project"]}, "opposite_growth": {"chemical_potentials_from_elements_at_0_K_eV": {"Sr": -0.95}, "in_equilibrium_with": ["elemental Mg", "solid Sr₂MgSb₂ from OQMD"], "adds_to_formation_energy_eV": 2.06}}, "ground_state": {"method": "r²SCAN+rVV10", "program": "our DFT code", "energy_above_hull_meV_per_atom": 0, "magnetic_order": "none"}, "notes_on_the_results": {"notes": ["Aligned by the mean electrostatic potential, HSE06's valence-band top lies 0.18 eV below r²SCAN+rVV10's, and its conduction-band bottom 0.04 eV above r²SCAN+rVV10's, whose gap is 1.28 eV with the supercell's settings. These values leave out spin–orbit coupling, which narrows the ground state's gap by 0.21 eV. Unless it is said below, a deep level stays put while those edges move, so its depth changes by that edge's shift.", "The level (0/−1) is shallow: no deeper state of its hole was found by a search that began in PBEsol, and a hydrogen-like model with a calculated band mass of 0.47 free-electron masses binds it by roughly 0.035 eV. The level (−1/−2) is shallow: no deeper state of its hole was found by a search that began in PBEsol, and a hydrogen-like model with a calculated band mass of 0.47 free-electron masses binds it by roughly 0.14 eV. No positive state was found to be stable in the gap (though the crossing (+2/−2) lies only 0.14 eV inside the valence band).", "At a charge of −2, its 6 nearest Sb (at first 3.38 Å away) move about 0.05 Å outwards, and its 6 nearest Mg (at first 3.98 Å away) move about 0.1 Å inwards.", "At a charge of +2 it or the atoms near it can rearrange, but the best such structure that was found misses being stable by 0.73 eV where it comes nearest: one Sb atom nearby moves 2.7 Å, into the empty site, and then has 4 Sb at 3.10 to 3.48 Å and 2 Mg at 3.41 to 3.52 Å.", "With the Fermi level at the valence-band top, the formation energy is 3.25 eV at a charge of +1. By these runs that charge is never stable, and in a larger cell the defect may not keep it.", "With the Fermi level less than 0.31 eV below the conduction-band bottom its energy is below zero, so it would form until it had pushed the Fermi level back."], "on_the_method": {"known_error": "This sort of defect wasn't checked systematically, but donors' levels deeper than 0.1 eV were 0.4 eV from measured ones on average, and anion vacancies' 0.6 eV; formation energies were 0.5 eV off for Schottky and Frenkel pairs, nearly all in halides, and a like calculation of neutral oxygen vacancies was 0.8 eV off."}}, "run_times": {"this_property": ["Our DFT code, r²SCAN single point, 2 runs (5 atoms): 5 s (75 k-points) and 7 s (288 k-points) on 4 vCPUs (AMD EPYC).", "Our DFT code, r²SCAN single point with band energies, 2 runs (5 atoms, 75 k-points): 6 s (bands at 22 k-points) and 9 s (bands at 68 k-points) on 4 vCPUs (AMD EPYC).", "Our DFT code, HSE06 single point with band energies (5 atoms, 144 k-points, bands at 1 k-point): 16 s on 16 vCPUs (AMD EPYC).", "Our DFT code, r²SCAN single point with band energies (5 atoms, 144 k-points, bands at 4 k-points): 3 s on 4 vCPUs (AMD EPYC).", "Our DFT code, r²SCAN DFPT Γ-point phonons, permittivity and Born charges with their ground state (5 atoms, 144 k-points, 405-point k-mesh for the density and further k-points of its own for the field's response): 48 s on 16 vCPUs (Intel Xeon).", "pydefect, finite-size charge corrections, 8 runs: 2 to 4 s each on 4 vCPUs (AMD EPYC), summing to 22 s.", "Its runs, timed or not, include those on the perfect crystal, and any on an element, but not those behind its hull of competing phases."]}}